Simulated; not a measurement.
{"formula": "C8H4Br3N", "space_group": "P2_1/c", "property": "band gap", "method": {"name": "HSE06, without phonons or spin–orbit coupling, but for the values that name the coupling", "program": "dft", "known_error": ""}, "notes": ["HSE06's band edges were sought on its k-mesh, at points where the ground state's bands lie at or near their edges, and where its own levels pointed to a narrower gap. So a place that symmetry doesn't fix is usually taken from those bands, and is only rough.", "Coordinates of k are in the reciprocal axes of the conventional cell."], "structure": {"cell": {"a": 8.843, "b": 6.018, "c": 16.767, "beta": 91.55}, "sites": [["C", "4e", 0.0417, 0.2277, 0.3112], ["C", "4e", 0.0535, 0.6719, 0.9024], ["C", "4e", 0.0791, 0.0468, 0.6025], ["C", "4e", 0.0834, 0.6527, 0.1479], ["C", "4e", 0.1719, 0.0999, 0.3167], ["C", "4e", 0.1781, 0.5965, 0.8622], ["C", "4e", 0.2246, 0.0679, 0.5694], ["C", "4e", 0.3105, 0.6101, 0.0939], ["H", "4e", 0.0391, 0.12, 0.7768], ["H", "4e", 0.0604, 0.6778, 0.4379], ["H", "4e", 0.2613, 0.6139, 0.6669], ["H", "4e", 0.426, 0.6518, 0.0814], ["N", "4e", 0.2249, 0.7422, 0.1418], ["Br", "4e", 0.2861, 0.1938, 0.0061], ["Br", "4e", 0.3431, 0.1997, 0.2608], ["Br", "4e", 0.361, 0.7572, 0.8754]], "relaxed_in": "r²SCAN+rVV10", "starting_structure": "a measured one from the Crystallography Open Database"}, "values": {"band_gap_eV": 3.86, "gap_type": "indirect", "valence_top_at": "zone-boundary point k = (0.5, 0, 0)", "conduction_bottom_at": "zone-boundary point k = (0, 0.5, 0)", "least_direct_gap_eV": 3.92, "least_direct_gap_at": "near k = (0, 0.47, 0)", "band_gap_with_spin_orbit_eV": 3.85}, "ground_state": {"method": "r²SCAN+rVV10", "program": "dft", "energy_above_hull_meV_per_atom": 298, "band_gap_eV": 3.14, "magnetic_order": "none"}, "notes_on_the_results": {"notes": ["The gap with spin–orbit coupling is HSE06's, less the 0.01 eV that the coupling takes from the gap in r²SCAN on this structure."]}, "run_times": {"this_property": ["HSE06 single point with band energies (64 atoms, 9 k-points, bands at 8 k-points): 33 s on 32 vCPUs (Intel Xeon).", "r²SCAN single point, 2 runs (64 atoms): 9 s (12 k-points) and 13 s (48 k-points) on 16 vCPUs (AMD EPYC).", "r²SCAN single point with band energies, 3 runs (64 atoms, 12 k-points): from 8 s (bands at 9 k-points) to 23 s (bands at 47 k-points) on 16 vCPUs (AMD EPYC), summing to 49 s.", "r²SCAN+SOC single point with band energies (64 atoms, 12 k-points, with a search for the band edges over many further k-points): 21 s on 16 vCPUs (AMD EPYC).", "Together these used 42 vCPU-minutes.", "Of these, the runs added for a study of the band edges with spin–orbit coupling (methods run: r²SCAN, r²SCAN+SOC) used 25 vCPU-minutes.", "A calculation may also rest on runs that weren't added for it."]}}